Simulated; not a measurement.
{"formula": "Ti6CrFe5", "space_group": "Immm", "property": "magnetic ground state among collinear orders", "method": {"name": "r²SCAN", "program": "dft", "known_error": "On metals of V to Ni other than oxides and halides in our tests, it told rightly whether a magnet has a net moment or is an antiferromagnet in 82 of 96, made strong magnets' net moments 14% too large on average, and gave moments to 13 of 22 that have no magnetic order. Its competing phases and elements may have used any of our builds. Put on one zero, their energies agreed within 0.13 meV per atom in nine of ten, but about one magnetic run in fifty ended in another state."}, "notes": ["The moments are spins alone, and a site's is that within a sphere whose radius is about 0.4 of its atom's shortest bond.", "A label such as Ti1 counts that element's sites, in the structure's order.", "Moments that are too large can reverse the polarisation's sign, as they do in iron.", "r²SCAN puts the magnetic metals Cr, Fe and Co too low in energy beside many of their compounds, so one that has been made can seem unstable, most of all where that element is among its competing phases.", "In our tests r²SCAN made most magnetic metals' net moments too large, a few by over half. A weak moment can be several times too large, and even a large one may not be real."], "caution": "Some of these results are doubtful; see the notes after them.", "structure": {"cell": {"a": 4.246, "b": 6.026, "c": 12.749}, "sites": [["Ti", "4g", 0, 0.2584, 0], ["Ti", "8l", 0, 0.2458, 0.3303], ["Cr", "2b", 0, 0.5, 0.5], ["Fe", "2c", 0.5, 0.5, 0], ["Fe", "4i", 0, 0, 0.1614], ["Fe", "4j", 0.5, 0, 0.3314]], "relaxed_in": "r²SCAN", "starting_structure": "a calculated one from the Alexandria database"}, "values": {"magnetic_order": "ferrimagnetic", "kind_of_order_is_decided_in_this_method": true, "net_moment_μB_per_formula_unit": 4.15, "magnetisation_T": 0.3, "site_moments_μB": {"Ti1": -0.73, "Ti2": -0.74, "Cr": 2.4, "Fe1": 1.68, "Fe2": 1.82, "Fe3": 1.6}, "spin_polarisation_at_fermi_level_percent": -4, "list_of_orders": [{"order": "parallel spins on Cr, Fe1, Fe2 and Fe3 with Ti1 and Ti2 opposed", "energy_meV_per_magnetic_atom": 0}, {"order": "spins opposed in half of the Cr–Fe2 pairs at 2.96 Å and all of the Fe1–Fe2 pairs at 4.32 Å (0.9 to 1.2 μB on Fe)", "energy_meV_per_magnetic_atom": 61}, {"order": "Cr opposed to Fe (spins opposed in all of the Cr–Fe2 pairs at 2.96 Å and none of the Fe1–Fe2 pairs at 4.32 Å) (1.0 μB on Fe)", "energy_meV_per_magnetic_atom": 63}]}, "ground_state": {"method": "r²SCAN", "program": "dft", "energy_above_hull_meV_per_atom": 33}, "notes_on_the_results": {"notes": ["By their coarse meshes of k-points, the list's energies can be several meV off.", "The polarisation is averaged over about 0.1 eV, and is negative since it favours the minority spin.", "This is the lowest state found from 45 collinear starts. The list's distances and energies, per Cr or Fe atom, are from rougher runs with fewer k-points, on one structure close to the final one. With the two compared states relaxed and with the full k-points, the best other state whose large spins aren't parallel (spins opposed in none of the Cr–Fe2 pairs at 2.96 Å and all of Fe1–Fe2 at 4.32 Å) lies 16.1 meV per Cr or Fe atom higher.", "The best other state has relaxed into a structure that differs from the ground state's by a strain of up to 1.8% and shifts of up to 0.06 Å. A start with parallel spins that is relaxed from there falls into another state of its spins, and reaches no clearly lower form."]}}